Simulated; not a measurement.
{"formula": "Sr6(BP4O16)(PO4)", "space_group": "I-4c2", "property": "electronic permittivity and Born charges", "method": {"name": "HSE06 perturbation theory, with the ions held, on the structure from r²SCAN", "program": "dft", "known_error": "In our tests of HSE06 on 19 crystals without moments, the electronic permittivity was typically 2% from the measured one, and at worst 35% too low."}, "notes": ["The indices and the reflectance, at normal incidence, hold well below the gap and above the vibrations, and the polarisability is by Clausius and Mossotti's relation. A single permittivity is a mean over directions, and the single index and the reflectance follow from the mean electronic permittivity. The principal indices are listed lowest first, and the birefringence is their spread.", "Tensors have x along a and y in the plane of a and b, and a Born tensor is that of the atom at its site's listed position, with a row for each direction of the field. An element's sites are numbered in the structure's order.", "The structure's stability wasn't tested in HSE06.", "The remaining notes are on the crystal's structure and ground state.", "The gap in r²SCAN is typically 20 to 30% too narrow, by our tests."], "structure": {"cell": {"a": 9.775, "c": 19.066}, "sites": [["Sr", "8e", 0.2209, 0.2209, 0.25], ["Sr", "16i", 0.0067, 0.3002, 0.0852], ["B", "4b", 0, 0, 0], ["P", "4c", 0, 0.5, 0.25], ["P", "16i", 0.0231, 0.2051, 0.9014], ["O", "16i", 0.0113, 0.3352, 0.4436], ["O", "16i", 0.0295, 0.3705, 0.7059], ["O", "16i", 0.0783, 0.0987, 0.9594], ["O", "16i", 0.0975, 0.1427, 0.3637], ["O", "16i", 0.1495, 0.2285, 0.8571]], "relaxed_in": "r²SCAN", "starting_structure": "a measured one from the Crystallography Open Database"}, "values": {"electronic_permittivity": 2.54, "refractive_index": 1.59, "principal_refractive_indices": [1.592, 1.592, 1.593], "birefringence": 0.001, "reflectance_below_the_gap": 0.052, "electronic_polarisability_Å3_per_formula_unit": 36.8, "electronic_permittivity_tensor": [[2.53, 0, 0], [0, 2.53, 0], [0, 0, 2.54]], "born_charges_e": [{"site": "Sr1", "mean": 2.56, "tensor": [[2.33, -0.32, 0], [-0.32, 2.33, 0], [0.03, -0.03, 3.02]]}, {"site": "Sr2", "mean": 2.49, "tensor": [[2.38, 0.01, 0.15], [0.05, 2.67, 0.19], [0.03, 0.17, 2.42]]}, {"site": "B", "mean": 2.48, "tensor": [[2.41, -0.39, 0], [0.39, 2.41, 0], [0, 0, 2.61]]}, {"site": "P1", "mean": 3.29, "tensor": [[3.27, -0.1, 0], [0.1, 3.27, 0], [0, 0, 3.34]]}, {"site": "P2", "mean": 3.34, "tensor": [[3.35, 0.24, -0.04], [-0.05, 3.54, -0.13], [-0.02, -0.11, 3.11]]}, {"site": "O1", "mean": -1.71, "tensor": [[-1.44, -0.16, -0.11], [-0.22, -2.13, -0.39], [-0.09, -0.26, -1.58]]}, {"site": "O2", "mean": -1.76, "tensor": [[-1.44, 0.09, 0.04], [0.19, -1.9, -0.61], [0.04, -0.64, -1.94]]}, {"site": "O3", "mean": -1.78, "tensor": [[-1.43, 0.09, 0.08], [0.05, -2.03, 0.85], [0.09, 0.8, -1.87]]}, {"site": "O4", "mean": -1.63, "tensor": [[-2.03, 0.46, 0.47], [0.35, -1.38, 0.06], [0.47, -0.03, -1.5]]}, {"site": "O5", "mean": -1.67, "tensor": [[-1.96, -0.12, 0.58], [-0.11, -1.39, 0.18], [0.66, 0.17, -1.65]]}]}, "ground_state": {"method": "r²SCAN", "program": "dft", "energy_above_hull_meV_per_atom": 7, "magnetic_order": "none"}, "run_times": {"this_property": ["HSE06 single point (64 atoms, 9 k-points): 64 s on 16 vCPUs (AMD EPYC).", "HSE06 DFPT permittivity and Born charges with their ground state (64 atoms, 9 k-points, further k-points of its own for the field's response): 2.3 min on 32 vCPUs (AMD EPYC).", "Together these used 92 vCPU-minutes."]}}